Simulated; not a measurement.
{"formula": "Ta6Ru5Pt", "space_group": "Immm", "property": "relaxed structure and formation energy", "method": {"name": "r²SCAN", "program": "dft", "known_error": "On alloys and other crystals with few anions or none in our tests, it missed measured formation enthalpies by 0.05 eV per atom and volumes by 1.5% on average. Its competing phases and elements may have used any of our builds. Put on one zero, their energies agreed within 0.13 meV per atom in nine of ten, but about one magnetic run in fifty ended in another state."}, "notes": ["A learned potential took the relaxation's first steps, and DFT finished it. No distortion of lower symmetry was looked for, except any that an order of spins or orbitals brings, so the crystal may be unstable against one.", "The values with spin–orbit coupling rest on a further run, with no atom moved. All the others leave it out.", "The hull is built from a list of measured and predicted phases of these elements, in the same method. Most of those were relaxed by a learned potential and then loosely by DFT, which in a few left the potential's cell as it was.", "In our tests the cohesive energies of 22 transition metals missed by 0.4 eV per atom on average, and a compound carries its elements' errors in proportion.", "The states at the Fermi level are averaged over about 0.1 eV.", "A label such as Ta1 counts that element's sites, in the structure's order.", "The formation energy is relative to bcc Ta, hcp Ru and fcc Pt.", "Our list of phases has no other structure of this formula, so none was compared."], "structure": {"cell": {"a": 4.213, "b": 7.105, "c": 12.698}, "sites": [["Ta", "4g", 0, 0.2365, 0], ["Ta", "8l", 0, 0.2559, 0.3321], ["Ru", "2b", 0, 0.5, 0.5], ["Ru", "4i", 0, 0, 0.1731], ["Ru", "4j", 0.5, 0, 0.3427], ["Pt", "2c", 0.5, 0.5, 0]], "relaxed_in": "r²SCAN", "before_relaxation": {"source": "a calculated one from the Alexandria database", "space_group": "Immm", "cell": {"a": 4.225, "b": 7.179, "c": 12.773}, "sites": [["Ta", "4g", 0, 0.2357, 0], ["Ta", "8l", 0, 0.2564, 0.3321], ["Ru", "2b", 0, 0.5, 0.5], ["Ru", "4i", 0, 0, 0.1741], ["Ru", "4j", 0.5, 0, 0.3431], ["Pt", "2c", 0.5, 0.5, 0]]}}, "values": {"formation_energy_eV_per_atom": -0.381, "energy_above_hull_meV_per_atom": 92, "cohesive_energy_eV_per_atom": 7.46, "band_gap_eV": 0.0, "states_at_fermi_level_per_eV_per_atom": 0.82, "unenhanced_sommerfeld_coefficient_mJ_per_K2_per_mol_of_atoms": 1.92, "density_g_per_cm3": 15.61, "volume_Å3_per_atom": 15.84, "magnetic_order": "none", "formation_energy_with_spin_orbit_eV_per_atom": -0.388, "band_gap_with_spin_orbit_eV": 0.0, "states_at_fermi_level_with_spin_orbit_per_eV_per_atom": 0.81, "dimensions_of_bonding": 3, "is_polar": false, "nearest_neighbours_Å": {"Ta–Ru": 2.69, "Ta–Pt": 2.8}, "neighbours": {"Ta1": "6 Ru (2 at 2.69, 2 at 2.74 and 2 at 2.77 Å), 2 Pt at 2.82 Å and 5 Ta (4 at 3.00 and 1 at 3.36 Å)", "Ta2": "7 Ru at 2.72 to 2.82 Å, 1 Pt at 2.80 Å and 5 Ta (2 at 2.96, 2 at 3.00 and 1 at 3.47 Å)", "Ru1": "8 Ta (4 at 2.69 and 4 at 2.75 Å) and 4 Ru at 3.04 Å [distorted cuboctahedron]", "Ru2": "8 Ta (2 at 2.72, 4 at 2.73 and 2 at 2.77 Å) and 4 Ru (2 at 3.01 and 2 at 3.04 Å) [cuboctahedron]", "Ru3": "8 Ta (2 at 2.74, 4 at 2.79 and 2 at 2.82 Å), 2 Pt at 2.90 Å and 2 Ru at 3.01 Å [cuboctahedron]", "Pt": "8 Ta (4 at 2.80 and 4 at 2.82 Å) and 4 Ru at 2.90 Å [cuboctahedron]"}, "lowest_mixture_of_other_formulas": [{"formula": "TaRu", "space_group": "P2/m", "share_of_atoms": 0.833, "formation_energy_eV_per_atom": -0.429, "structure_is_from": "our own calculations"}, {"formula": "TaPt", "space_group": "P4/mmm", "share_of_atoms": 0.167, "formation_energy_eV_per_atom": -0.69, "structure_is_by_analogy": true}], "energy_above_that_mixture_meV_per_atom": 92}, "notes_on_the_results": {"notes": ["No lower state came from starting with parallel or opposed spins."]}, "run_times": {"relaxation_and_ground_state": ["The learned potential PET-MAD, first guess at the structure, which DFT may not use (12 atoms): 14 s on 4 vCPUs (AMD EPYC).", "r²SCAN single point, 17 runs (12 atoms): from 18 s (192 k-points, light settings) to 49 s (192 k-points, spin-polarised, light settings) on 4 vCPUs (Intel Xeon), summing to 8.2 min.", "r²SCAN single point, 3 runs: from 17 s (12 atoms, 480 k-points) to 27 s (24 atoms, 96 k-points, spin-polarised, light settings) on 16 vCPUs (Intel Xeon), summing to 64 s.", "r²SCAN relaxation, 2 runs (12 atoms): 11 s (480 k-points, 4 steps) and 12 s (225 k-points, 6 steps) on 16 vCPUs (AMD EPYC).", "r²SCAN single point with band energies (12 atoms, 240 k-points, bands at 193 k-points): 29 s on 16 vCPUs (Intel Xeon).", "r²SCAN single point with density of states (12 atoms, 135 k-points, 1,080-point k-mesh for the density of states): 12 s on 16 vCPUs (AMD EPYC).", "r²SCAN+SOC single point with density of states (12 atoms, 135 k-points, 1,080-point k-mesh for the density of states): 25 s on 16 vCPUs (AMD EPYC).", "Together these used 74 vCPU-minutes."]}}